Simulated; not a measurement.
{"fragment": "I", "formula": "I", "covered_by": "dmbd*, 2 in the cell, or 1.3 a nm²", "abbreviations": {"dmbd": "2,3-dimethylbutadiene, C6H10"}, "face": "Ru(0001)", "about": "Part of a network of reactions for the thermal atomic layer deposition of Ru on itself. The slab was cut from the crystal at rev-vdW-DF2's lattice (a = 2.711, c = 4.276 Å), and is 6.4 Å thick, with its lowest 50% of atoms held. In rev-vdW-DF2's tests of this slab with Cl, CO and an adatom, a finer k-mesh than the energies' moved an energy of adsorption by up to 0.01 eV (0.5%), a wider cell (where the site was the same) by 0.01 eV (0.6%), and more held layers by 0.07 eV (3.3%), where the percentages are of those energies' mean size.", "method": "Plane-wave PAW DFT in our DFT code. rev-vdW-DF2 made the structures and vibrations, from starts that learned potentials proposed, and r²SCAN+rVV10, optB88-vdW and RPBE are single points on those structures. optB88-vdW is close kin to rev-vdW-DF2, so their agreement shows little. RPBE has no dispersion, so it binds large fragments too weakly, to the slab and to each other. A star marks what is adsorbed. Energies are electronic, with no zero-point energy unless they say so. PET-MAD ran with D3 dispersion. The slab is Ru100, with its lowest 50 atoms held, in a cell of 1.59 nm² by 25 Å, with a dipole correction. Its k-mesh is 2×2 shifted for structures and 3×3 shifted for energies, which are extrapolated from a Gaussian smearing of 0.2 eV. Each energy had a search for lower electronic states. rev-vdW-DF2's also tested for a magnet, and the other methods have spin only where it found one. In a bond or a structure the slab's atoms are marked (s) and the layer's (l), and z is from the slab's highest atom under the layer alone. Atoms count as bonded within 1.22 times the sum of their covalent radii plus 0.1 Å, and hollows of different stacking aren't told apart. Wavenumbers are with the slab held still, so by the reduced mass the stretch of a bond to one of its atoms is too low, by up to about half where that atom is much the lighter. The layer is held still too, so the stretch of a heavy atom's bond to one of its light atoms can be several times too low. The layer's copies are spectators, and whatever the equation names is added to them. Every structure has that same count, which stay whole on the slab but are arranged anew, and its energy is taken against the layer alone, as its own search arranged it, which needn't be the lowest way. What is added can squeeze the spectators into the rest of a small cell, which can cost more than on a wide face at this coverage. Only a metal atom that is added, bare or in a complex, may bond to spectators, and not if one of its ligands is their like. Any other bond to one counts as another species, and so as another step. Whether such a layer would form, or last at a process's temperature, isn't tested here.", "the_layer_alone_in_rev-vdW-DF2": {"copies_by_their_bonds": {"C to 1 Ru (×2); C to 2 Ru; C to 3 Ru; H to 1 Ru (×2)": 1, "C to 1 Ru (×3); C to 3 Ru": 1}}, "known_errors": ["Against 9 binding energies of H, O and small molecules on Ru, Rh and Ir, derived from measurements, the mean absolute error was 0.33 eV (29% of the mean size) in rev-vdW-DF2, 0.49 (43%) in r²SCAN+rVV10, 0.33 (29%) in optB88-vdW and 0.29 (25%) in RPBE. In rev-vdW-DF2, all of them were too strong. RPBE's error is mostly that of NH₃ and two alkanes, which it binds too weakly or not at all. In rev-vdW-DF2, 7 differences between them of over 0.2 eV (0.61 on average) were 25% off, and 100% had the right sign. So rev-vdW-DF2 missed our pass mark (0.2 eV and 25%, with differences under 50% off and 85% right in sign). Trends between faces are barely tested. No measured case had a halogen, a precursor or a large ligand, or was on Mo or a compound.", "That check is of clean faces. Among spectators only two values were checked, water's binding among O on Ru and CO's barrier to burning among O on Rh (with 0.44 of a layer, against the measured 0.5), and the mean absolute error was 0.18 eV (20% of the mean size) in rev-vdW-DF2, 0.33 (37%) in r²SCAN+rVV10, 0.18 (21%) in optB88-vdW and 0.27 (30%) in RPBE. These are too few for a pass.", "A lower arrangement may exist. A fragment that is no step's reactant has seldom had such a start.", "Of 161 random states and tops on covered faces, a search twice as long from another seed found one lower by over 0.1 eV for 29 (18%), by 1.12 eV at most, and only a higher one for 25. It found one for 1 of the 2 that had none.", "In 14 random cases with no spin in the narrower cells, VASP's r²SCAN+rVV10 gave the saddles' heights over their two ends within 0.008 eV of this program's on average (1.0% of their mean size), and 0.04 eV at worst."], "search": "The learned potential PET-MAD relaxed 73 starts, and then 32 changes to the lowest. Another learned potential relaxed the lowest again. DFT relaxed 4 of the proposed structures.", "reaction": "I(g) → I*", "its_energy_eV": {"covered": {"rev-vdW-DF2": -3.59, "r²SCAN+rVV10": -3.8, "optB88-vdW": -3.51, "RPBE": -2.8, "range": "1.00 eV, 29% of their mean size (0.29 eV without RPBE)", "signs": "agree"}, "clean": {"rev-vdW-DF2": -3.7, "r²SCAN+rVV10": -3.9, "optB88-vdW": -3.61, "RPBE": -2.98}}, "rise_from_the_clean_face_eV": {"rev-vdW-DF2": 0.11, "r²SCAN+rVV10": 0.11, "optB88-vdW": 0.1, "RPBE": 0.17, "range": "0.07 eV, 57% of their mean size (0.01 eV without RPBE)", "signs": "agree"}, "in_rev-vdW-DF2": {"bonded": "I to 3 Ru", "bonded_on_the_clean_face": "I to 3 Ru", "bonds_to_the_slab_Å": {"I1–Ru(s)": [2.7, 2.77, 2.77]}, "bader_charge_e": -0.2, "work_function_eV": {"the_layer_alone": 4.05, "with_it": 3.95}, "wavenumbers_cm-1": "58 77 126", "to_the_nearest_spectators_Å": ["I1–H(l) 3.02", "I1–H(l) 4.37"], "structure_Å": "I1 0.00 0.00 2.13; Ru(s) 0.01 -1.50 -0.11; Ru(s) -1.36 0.88 -0.11; Ru(s) 1.40 0.88 -0.10; H(l) 0.26 3.00 2.04; H(l) -4.30 0.70 1.81"}, "notes": ["Some of the clean face's values are from a cell of another width."], "run_times": ["a search for a fragment's layers with the learned potential PET-MAD (212 atoms): 4,407 s on 16 vCPUs (AMD EPYC).", "anneals by molecular dynamics, and relaxations with a learned potential, and not DFT (132 atoms): 113 s on one shared H100.", "relaxations with a learned potential, and not DFT, 2 runs (132 to 133 atoms): 1 s each on one shared H100.", "rev-vdW-DF2 relaxation of a slab in our DFT code, 8 runs (132 to 133 atoms): 158 to 951 s each on 16 vCPUs (AMD EPYC, Intel Xeon).", "a run of our DFT code that needed more memory (132 atoms): 815 s on 16 vCPUs (AMD EPYC).", "rev-vdW-DF2 single point on a slab in our DFT code, with a search for lower electronic states (132 atoms): 463 s on 32 vCPUs (AMD EPYC).", "a search for a fragment's poses with the learned potential PET-MAD (101 atoms): 86 s on 16 vCPUs (Intel Xeon).", "a search for a fragment's poses among spectators with the learned potential PET-MAD (133 atoms): 278 s on 16 vCPUs (AMD EPYC).", "r²SCAN+rVV10 single point on a slab in our DFT code, with a search for lower electronic states, 2 runs (132 to 133 atoms): 349 to 600 s each on 16 vCPUs (AMD EPYC, Intel Xeon).", "optB88-vdW single point on a slab in our DFT code, with a search for lower electronic states, 2 runs (132 to 133 atoms): 102 to 283 s each on 16 vCPUs (AMD EPYC, Intel Xeon).", "RPBE single point on a slab in our DFT code, with a search for lower electronic states, 2 runs (132 to 133 atoms): 103 to 175 s each on 16 vCPUs (AMD EPYC, Intel Xeon).", "rev-vdW-DF2 single point on a slab in our DFT code, with a search for lower electronic states, 2 runs (132 to 133 atoms): 83 to 1,243 s each on 16 vCPUs (AMD EPYC, Intel Xeon).", "rev-vdW-DF2 force constants of an adsorbate by finite differences in our DFT code (133 atoms): 401 s on 16 vCPUs (Intel Xeon)."]}